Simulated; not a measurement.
{"formula": "Y2TaRu5Si2", "space_group": "P4/mbm", "property": "Bader charges", "method": {"name": "r²SCAN, with Bader's analysis of the density", "program": "our DFT code", "known_error": "In our tests on over 100 crystals, our DFT code's and VASP's mean charges of an element differed by 0.01 e in the median, and by about 0.3 e at most, in perchlorates, where our DFT code's match a calculation with all the electrons."}, "notes": ["A Bader charge is not an oxidation state: in a salt it's usually smaller, and in an alloy it also counts how the atoms share the space.", "Our own script averages the atoms' charges, and gives any maximum of the density on a bond between two like atoms of a non-metal or metalloid to those atoms.", "Electrons between the atoms, as in an electride, count as an atom's unless the density has a maximum there.", "The values leave out spin–orbit coupling."], "values": {"mean_charges_e": {"Y": 1.68, "Ta": 1.24, "Ru": -1.1, "Si": 0.45}, "mean_basin_volumes_Å3": {"Y": 13.6, "Ta": 14.4, "Ru": 19.6, "Si": 10.9}}, "structure": {"cell": {"a": 10.025, "c": 3.21}, "sites": [["Y", "4g", 0.1737, 0.6737, 0], ["Ta", "2a", 0, 0, 0], ["Ru", "2c", 0, 0.5, 0.5], ["Ru", "8j", 0.0677, 0.2084, 0.5], ["Si", "4g", 0.3744, 0.8744, 0]], "relaxed_in": "r²SCAN", "starting_structure": "a calculated one from the Alexandria database"}, "ground_state": {"method": "r²SCAN", "program": "our DFT code", "energy_above_hull_meV_per_atom": 0, "magnetic_order": "none"}, "run_times": {"this_property": ["Our DFT code, r²SCAN single point with Bader charges (20 atoms, 288 k-points): 32 s on 16 vCPUs (Intel Xeon)."]}}